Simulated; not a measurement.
{"formula": "CeZrN2Te", "space_group": "P2_1/m", "property": "Bader charges", "method": {"name": "r²SCAN, with Bader's analysis of the density", "program": "our DFT code", "known_error": "In our tests on over 100 crystals, our DFT code's and VASP's mean charges of an element differed by 0.01 e in the median, and by about 0.3 e at most, in perchlorates, where our DFT code's match a calculation with all the electrons."}, "notes": ["Sites are numbered by element in the order of the structure's list, and are given only where an element's atoms differ by 0.05 e or more.", "A Bader charge is not an oxidation state: in a salt it's usually smaller, and in an alloy it also counts how the atoms share the space.", "Our own script averages the atoms' charges, and gives any maximum of the density on a bond between two like atoms of a non-metal or metalloid to those atoms.", "The values leave out spin–orbit coupling."], "caution": "The crystal's structure or ground state is in some doubt; see the notes after the results.", "structure": {"cell": {"a": 6.821, "b": 4.037, "c": 7.677, "beta": 108.51}, "sites": [["Ce", "2e", 0.1729, 0.25, 0.4249], ["Zr", "2e", 0.1377, 0.25, 0.9134], ["N", "2e", 0.9819, 0.25, 0.6255], ["N", "2e", 0.9894, 0.25, 0.1154], ["Te", "2e", 0.5424, 0.25, 0.2357]], "relaxed_in": "r²SCAN", "starting_structure": "a calculated one from the Alexandria database"}, "values": {"mean_charges_e": {"Ce": 1.99, "Zr": 2.26, "N": -1.57, "Te": -1.12}, "charges_of_unlike_sites_e": {"N1": -1.51, "N2": -1.62}, "mean_basin_volumes_Å3": {"Ce": 18.3, "Zr": 12.8, "N": 14.0, "Te": 41.2}}, "ground_state": {"method": "r²SCAN", "program": "our DFT code", "energy_above_hull_meV_per_atom": 21, "magnetic_order": "none"}, "notes_on_the_results": {"notes": ["The remaining notes are on the crystal's structure and ground state.", "In r²SCAN, a gap as narrow as this crystal's is often half the real one, or less."]}, "run_times": {"this_property": ["Our DFT code, r²SCAN single point with Bader charges (10 atoms, 200 k-points): 66 s on 4 vCPUs (Intel Xeon)."]}}